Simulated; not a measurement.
{"formula": "Sn5Se4S", "space_group": "I4/mmm", "property": "plasma frequency and Fermi velocity", "method": {"name": "r²SCAN+rVV10", "program": "The DFT code and BoltzTraP2 26.3.1", "known_error": "In our tests on 28 metals, its plasma frequencies missed the measured ones by 13% in the median and were mostly too high, most of all in the magnets Fe and FeSn, at 1.7 and 2.6 times the measured."}, "notes": ["The remaining notes are on the crystal's structure and ground state.", "The ground state's two gaps alone don't show whether spin–orbit coupling has inverted the bands."], "caution": "Some of these results are doubtful; see the notes after them.", "structure": {"cell": {"a": 4.206, "c": 29.715}, "sites": [["Sn", "2a", 0, 0, 0], ["Sn", "4e", 0, 0, 0.2003], ["Sn", "4e", 0, 0, 0.4028], ["Se", "4e", 0, 0, 0.0994], ["Se", "4e", 0, 0, 0.3006], ["S", "2b", 0, 0, 0.5]], "relaxed_in": "r²SCAN+rVV10", "starting_structure": "a calculated one from the Alexandria database"}, "values": {"plasma_frequency_eV": null, "rms_fermi_velocity_1e5_m_per_s": null, "resistivity_times_mean_free_path_1e-16_ohm_m2": null}, "ground_state": {"method": "r²SCAN+rVV10", "program": "dft", "energy_above_hull_meV_per_atom": 58, "magnetic_order": "none"}, "notes_on_the_results": {"notes": ["The sums over the Fermi surface are at 300 K, without spin–orbit coupling. The plasma frequency is Drude's, unscreened. All electrons are taken to have one mean free path λ, which isn't calculated. Correlations that make electrons heavier are left out. The figures below failed a check, so they are only a guide, and aren't given as values.", "The plasma frequency is 0.58 eV in the ab plane and 0.55 along c, with a root mean square of 0.57. The root-mean-square velocity is 5.34 × 10⁵ m/s. On their own k-mesh, these sums have 0.012 states per eV and atom at the Fermi level.", "The resistivity times λ is 834 × 10⁻¹⁶ Ω m² in the ab plane and 920 along c, with a harmonic mean of 861.", "With under 0.02 states per eV and atom at the Fermi level the sums are unsure, since the k-meshes may miss or misjudge such small pockets of carriers. The valence and conduction bands overlap by next to nothing, if at all, so the number of carriers depends strongly on the temperature.", "These figures aren't settled: between the two densest k-meshes that were used, the lowest, the middle and the highest plasma frequency differ by 0.10, 0.10 and 0.10 eV, and their root mean square by 17%.", "These figures fail our check of the slopes at some points, where the interpolated ones are about 12% too shallow.", "The remaining notes are on the crystal's structure and ground state.", "The ground state's bands, in r²SCAN+rVV10, touch or overlap only slightly, and that functional can close a real gap."]}, "run_times": {"this_property": ["r²SCAN+rVV10 single point with band energies (10 atoms, 128 k-points, bands at 40 k-points): 17 s on 4 vCPUs (AMD EPYC).", "r²SCAN+rVV10 single point with band energies, 20 runs (10 atoms, 128 k-points): from 10 s (bands at 106 k-points) to 67 s (bands at 1,680 k-points) on 16 vCPUs (AMD EPYC), summing to 12 min.", "BoltzTraP2, band interpolation and Boltzmann transport, 5 runs (10 atoms): from 3 s (4 bands, 40 irreducible k-points) to 16 s (7 bands, 1,380 irreducible k-points) on 4 vCPUs (AMD EPYC), summing to 31 s.", "BoltzTraP2, band interpolation and Boltzmann transport, 2 runs (10 atoms, 7 bands): 91 s (3,927 irreducible k-points) and 15 min (11,760 irreducible k-points) on 32 vCPUs (AMD EPYC).", "Together these used 12 vCPU-hours."]}}